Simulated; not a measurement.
{"formula": "LiCl", "space_group": "Fm-3m", "property": "an insulator's quasiparticle gap, with spin–orbit coupling", "method": {"name": "G₀W₀ with spin–orbit coupling, starting from the crystal as relaxed in r²SCAN", "program": "dft", "run_in": "G₀W₀ from r²SCAN", "as_run": ["G₀W₀ from r²SCAN, by the DFT code, on the structure that r²SCAN relaxed in the DFT code, with the screening's full dependence on frequency and without phonons."], "in_general": "One step of many-body perturbation theory corrects the band edges, usually r²SCAN's. With elements beyond Ni, each then moves as spin–orbit coupling moves it in r²SCAN. Excitons and phonons are left out. On 23 heavy-atom crystals it missed measured gaps by 0.2 eV on average and 0.9 at worst, mostly too wide. Beyond those, CsF's was 0.8 too narrow. Copper's filled d levels make gaps about 1 eV too narrow, probably partly because our basis is incomplete. The DFT code calculates the quasiparticle levels, and r²SCAN's with and without the coupling. Our own scripts extrapolate the first in plane waves and k-points, interpolate them onto the crystal's denser bands, and add the coupling's effect.", "caveats": ["No parameter was fitted to measurement, but r²SCAN is G₀W₀'s usual start here because it came nearest to measured gaps in tests, which may have included this crystal."]}, "notes": ["G₀W₀ from r²SCAN, by the DFT code, on the structure that r²SCAN relaxed in the DFT code, with the screening's full dependence on frequency and without phonons."], "structure": {"cell": {"a": 5.113}, "sites": [["Li", "4a", 0, 0, 0], ["Cl", "4b", 0.5, 0.5, 0.5]], "relaxed_in": "r²SCAN", "starting_structure": "a measured one from the Crystallography Open Database"}, "values": {"band_gap_by_G₀W₀_in_eV": 9.55, "least_direct_gap_by_G₀W₀_in_eV": 9.55, "excess_of_the_least_direct_gap_over_the_band_gap_by_G₀W₀_in_eV": 0}, "notes_on_the_results": {"notes": ["Band gap by G₀W₀: 9.55 eV, direct, at Γ. Other k-points, in another valley or along a flat band, lie so near an edge in energy that whether the gap is direct is too close to tell. Taken at face value, the valence band is about as high at a point near k = (0.17, 0.17, 0) as at Γ. Here k is in the reciprocal axes of the conventional cell. No atom is heavy enough for spin–orbit coupling to matter, so it wasn't calculated.", "In r²SCAN, G₀W₀'s two edge states lie 7.29 eV apart. With bare exact exchange in place of r²SCAN's exchange and correlation they would lie 15.2 eV apart, so screening takes back 5.6 eV. The quasiparticles' weights Z are 0.82 at the top and 0.86 at the bottom.", "Convergence: 128 k-points, with the screening and the empty bands cut off at 100 eV, give an unconverged 9.23 eV. Extrapolating the mesh, from 64 and 128 points, changes that by 0.00 eV. Extrapolating the basis, by runs with harder PAW files and cutoffs of up to 600 eV on a coarser mesh, changes it by +0.32 eV. The numerical error is about ±0.06 eV, mostly from the basis."], "on_the_method": {"caveats": ["The numerical error is about ±0.06 eV, mostly from the basis."], "uncertainty_of_the_calculation": {"band gap": "0.06 eV"}}}, "run_times": {"this_calculation": ["G₀W₀@r²SCAN quasiparticle energies with their ground state, 6 runs (2 atoms): from 1 s (16 k-points, 81 bands, 100 eV screening cutoff) to 60 s (16 k-points, 1,120 bands, 600 eV screening cutoff) on 4 vCPUs (Intel Xeon), summing to 96 s.", "r²SCAN single point with band energies (2 atoms, 7×7×7 k-mesh, bands at 5 k-points): 1 s on 4 vCPUs (Intel Xeon).", "Together these used 6.5 vCPU-minutes."]}}